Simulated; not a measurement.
{"step": "cyclo[C(CHC)CCCHCH]* → cyclo[CCCCHCH]* + CHC*", "face": "RuAl(100)", "about": "Part of a network of reactions for the thermal atomic layer deposition of RuAl on itself. The slab was cut from the crystal at rev-vdW-DF2's lattice (a = 2.993 Å), and is 8.8 Å thick, with its lowest 57% of atoms held and Al outermost. In rev-vdW-DF2 it had the lowest surface energy of 8 endings of 5 low-index faces that aren't polar, each in its smallest cell, at chemical potentials midway between those of the film's equilibria with its two neighbouring solids. In rev-vdW-DF2's tests of this slab with Cl, CO and an adatom, a finer k-mesh than the energies' moved an energy of adsorption by up to 0.02 eV (0.9%), a wider cell (where the site was the same) by 0.02 eV (0.9%), and more held layers by 0.02 eV (1.2%), where the percentages are of those energies' mean size.", "method": "Plane-wave PAW DFT in our DFT code. rev-vdW-DF2 made the structures and vibrations, from starts that learned potentials proposed, and r²SCAN+rVV10, optB88-vdW and RPBE are single points on those structures. optB88-vdW is close kin to rev-vdW-DF2, so their agreement shows little, and RPBE has no dispersion, so it binds large fragments too weakly. A star marks what is adsorbed. Each fragment is alone in its cell on a clean face, where a film that grows is crowded and rough. Energies are electronic, with no zero-point energy unless they say so. The slab is Al48Ru36, with its lowest 48 atoms held, in a cell of 1.07 nm² by 27.5 Å, with a dipole correction. Its k-mesh is 2×2 shifted for structures and 3×3 for energies, which are extrapolated from a Gaussian smearing of 0.2 eV. Each energy had a search for lower electronic states. rev-vdW-DF2's also tested for a magnet, and the other methods have spin only where it found one. Wavenumbers are with the slab held still, so by the reduced mass the stretch of a bond to one of its atoms is too low, by up to about half where that atom is much the lighter. Reactants and products are each at their lowest found, and apart, from runs that aren't among those timed here. Atoms count as bonded within 1.22 times the sum of their covalent radii plus 0.1 Å, and hollows of different stacking aren't told apart.", "search": "The learned potential PET-MAD began 18 scans and 40 guesses with the bonds half made, and refined the lowest, which it also tried at 24 other places. Another learned potential climbed from 32 copies of the lowest tops. DFT tried 3 of the lowest paths, and a lower one may exist. Moves between sites and conformers are taken to be faster than the step. One calculator jumped between all these structures, which is the likely cause of any warning on its trajectory's energy.", "known_errors": ["Against 15 barriers of small molecules on Ru, Rh, Ir and NiAl, derived from measurements (three are those of functionals that match molecular beams, one of them RPBE), the mean absolute error was 0.41 eV (46% of the mean size) in rev-vdW-DF2, 0.50 (55%) in r²SCAN+rVV10, 0.35 (39%) in optB88-vdW and 0.16 (18%) in RPBE. On average rev-vdW-DF2 put the 7 from the gas 0.56 eV (77%) too low, the 5 splittings on the surface 0.29 eV (31%) too low and the 3 recombinations 0.28 eV (22%) too high. In rev-vdW-DF2, 29 differences between them of over 0.2 eV (0.87 on average) were 58% off, and 86% had the right sign. So rev-vdW-DF2 missed our pass mark (0.2 eV and 25%, with differences under 50% off and 85% right in sign). RPBE met it. Trends between faces are barely tested. No measured case had a halogen, a precursor or a large ligand, or was on Mo or a silicide.", "A random 162 steps were searched again on PET-MAD alone, about three times as hard and from another seed. In rev-vdW-DF2 its top was over 0.1 eV lower (about 14% of a typical barrier) in 24, and that much higher in 11. Only 10 of the lower ones were converged saddles that lead to the products, and those were at most 0.5 eV lower.", "As a test of the program alone, VASP made r²SCAN+rVV10 single points on the same structures for 1099 steps of smaller fragments without spin. Its barriers differed from our DFT code's by a mean 0.004 eV (0.6% of their mean size), and by at most 0.03."], "outcome": "The top is a saddle that was converged on DFT's forces, with a negative curvature along its mode. DFT relaxations from its two sides gave the structures before and after it. Those could stop at 0.05 eV/Å, so either may be a shelf and no true minimum.", "top_above_the_reactants_eV": {"rev-vdW-DF2": 1.75, "r²SCAN+rVV10": 1.98, "optB88-vdW": 1.66, "RPBE": 1.69, "range": "0.32 eV, 18% of their mean size (0.32 eV without RPBE)"}, "reaction_energy_eV": {"rev-vdW-DF2": 1.17, "r²SCAN+rVV10": 1.38, "optB88-vdW": 1.08, "RPBE": 1.0, "range": "0.38 eV, 33% of their mean size (0.30 eV without RPBE)", "signs": "agree"}, "rates": {"about": "By transition-state theory, at kT/h over the highest in free energy of the top and the two sides, with no tunnelling, diffusion or count of equivalent paths. Where two fragments meet, a constant is per site, and is to be multiplied by both coverages. The adsorbate's atoms vibrate harmonically on a rigid slab, with imaginary modes and those under 50 cm⁻¹ raised to that, which understates the entropy of what is loosely bound.", "°C": [200, 300, 400], "forward": {"rev-vdW-DF2_zero_point_change_to_the_top_eV": -0.08, "rev-vdW-DF2_prefactor_over_the_top_at_300_°C_per_s": "4.4e+12", "log10_rate_constant_per_s": {"rev-vdW-DF2": [-5.1, -2.0, 0.3], "r²SCAN+rVV10": [-7.6, -4.1, -1.5], "optB88-vdW": [-4.2, -1.2, 0.9], "RPBE": [-4.5, -1.5, 0.7], "range": [3.4, 2.9, 2.4], "range_without_RPBE": [3.4, 2.9, 2.4]}}, "backward": {"rev-vdW-DF2_zero_point_change_to_the_top_eV": -0.01, "rev-vdW-DF2_prefactor_over_the_top_at_300_°C_per_s": "1.5e+12", "log10_rate_constant_per_s": {"rev-vdW-DF2": [6.2, 7.2, 8.0], "r²SCAN+rVV10": [5.9, 7.0, 7.8], "optB88-vdW": [6.1, 7.2, 7.9], "RPBE": [5.0, 6.2, 7.1], "range": [1.2, 1.0, 0.9], "range_without_RPBE": [0.3, 0.2, 0.2]}}}, "in_rev-vdW-DF2": {"apart": {"cyclo[C(CHC)CCCHCH]*": "C to 2 Al and 1 Ru; C to 1 Al (×2); C to 2 Al (×2)", "cyclo[CCCCHCH]*": "C to 2 Al and 1 Ru; C to 1 Al (×3); C to 2 Al", "CHC*": "C to 4 Al and 1 Ru; C to 1 Al"}, "along_the_path": {"before": {"eV_against_the_top_on_the_structures_mesh": -0.99, "parting_C2–C4_Å": 1.54, "bonded": "C to 4 Al and 1 Ru; C to 1 Al (×3); C to 2 Al (×2)"}, "top": {"eV_against_the_top_on_the_structures_mesh": 0.0, "parting_C2–C4_Å": 2.37, "bonded": "C to 4 Al and 1 Ru; C to 2 Al (×3); C to 1 Al (×2)"}, "after": {"eV_against_the_top_on_the_structures_mesh": -0.46, "parting_C2–C4_Å": 3.74, "bonded": "C to 3 Al and 1 Ru; C to 2 Al (×2); C to 2 Al and 1 Ru; C to 1 Al (×3)"}}, "at_the_top": {"bonds_to_the_slab_Å": {"C1–Al(s)": [1.98, 2.05, 2.41, 2.53], "C1–Ru(s)": [2.38], "C2–Al(s)": [2.04, 2.4], "C4–Al(s)": [1.99], "C5–Al(s)": [1.96, 2.41], "C6–Al(s)": [1.99, 2.4], "C7–Al(s)": [2.24]}, "own_bonds_Å": {"C1–C2": 1.43, "C4–C5": 1.47, "C5–C6": 1.46, "C6–C7": 1.45, "C4–C9": 1.4, "C7–C9": 1.44}, "bader_charge_e": -4.61, "bader_charges_e": {"C1": -1.48, "C2": -0.66, "C4": -0.56, "C5": -0.78, "C6": -0.77, "C7": -0.38, "C9": -0.07}, "work_function_eV": {"clean": 3.36, "with_it": 4.14}, "d_band_centre_of_the_bonded_atoms_when_clean_eV": -1.24, "largest_move_of_a_slab_atom_Å": 0.22, "wavenumbers_cm-1": "141i 177 195 234 251 301 327 356 390 483 506 604 625 760 781 812 838 841 991 1003 1026 1082 1132 1139 1193 1286 1355 3019 3045 3077", "structure_Å": "C1 0.00 0.00 0.99; C2 1.15 -0.40 1.72; H3 1.16 -0.42 2.82; C4 1.04 -2.76 1.91; C5 1.78 -3.88 1.32; C6 1.02 -5.10 1.55; C7 -0.17 -4.71 2.27; H8 -0.86 -5.41 2.76; C9 -0.11 -3.29 2.51; H10 -0.89 -2.71 3.02; Ru(s) 0.35 -0.14 -1.37; Al(s) -0.09 1.85 0.12; Al(s) 2.40 0.17 0.20; Al(s) -1.71 -0.55 0.14; Al(s) 0.76 -2.09 0.06; Al(s) 3.32 -3.87 0.10; Al(s) 1.57 -6.45 0.18; Al(s) -0.89 -4.71 0.15"}}, "run_times": ["a search for a fragment's poses with the learned potential PET-MAD (94 atoms): 740 s on 16 vCPUs (AMD EPYC).", "a search for a step's saddles with the learned potential PET-MAD (94 atoms): 612 s on 16 vCPUs (AMD EPYC).", "rev-vdW-DF2 search for a saddle and its ends in our DFT code, with the learned potential PET-MAD choosing the steps, 2 runs (94 atoms): 538 to 783 s each on 16 vCPUs (AMD EPYC).", "rev-vdW-DF2 relaxation of a slab in our DFT code (84 atoms): 28 s on 16 vCPUs (AMD EPYC).", "rev-vdW-DF2 single point on a slab in our DFT code, with a search for lower electronic states, 3 runs (84 to 94 atoms): 16 to 333 s each on 16 vCPUs (AMD EPYC).", "r²SCAN+rVV10 single point on a slab in our DFT code, with a search for lower electronic states, 2 runs (84 to 94 atoms): 105 to 176 s each on 16 vCPUs (AMD EPYC).", "optB88-vdW single point on a slab in our DFT code, with a search for lower electronic states, 2 runs (84 to 94 atoms): 30 to 81 s each on 16 vCPUs (AMD EPYC).", "RPBE single point on a slab in our DFT code, with a search for lower electronic states, 2 runs (84 to 94 atoms): 25 to 60 s each on 16 vCPUs (AMD EPYC).", "searches for saddles and their ends with a learned potential, and not DFT (94 atoms): 36 s on one shared H100.", "rev-vdW-DF2 force constants of an adsorbate by finite differences in our DFT code, 2 runs (94 atoms): 476 to 519 s each on 16 vCPUs (AMD EPYC)."]}